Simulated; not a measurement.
{"formula": "Ag3InF6", "space_group": "R-3c", "property": "infrared spectrum", "method": {"name": "r²SCAN, from the harmonic vibrations at Γ and the Born charges", "program": "dft", "known_error": "In our tests of r²SCAN on 200 measured infrared and Raman lines of 41 crystals, half of the frequencies were within 1.6% and nine in ten within 7%, soft ones worst, but no intensity was compared with a measurement."}, "notes": ["By symmetry, the optical modes are 4A1g + 9Eg, seen in Raman spectra alone; 5A2u + 10Eu, seen in infrared spectra alone; and 5A1u + 5A2g, seen in neither.", "Only a few kinds of bond are examined in naming a mode's motion, so it may also stretch others.", "The lines are at their harmonic, transverse frequencies. Stability away from Γ wasn't calculated. Intensities are areas, averaged over directions and for a mole of the formula as it's written. A relative one has the largest as 100, and is null where symmetry forbids the line. Brackets give the direction of the field that is absorbed. Only the main shares of the kinetic energy are given.", "The remaining notes are on the crystal's structure and ground state.", "r²SCAN puts Cu's and Ag's filled d levels too high, so such a compound's gap is typically 1 to 2 eV too narrow, and can close."], "caution": "Some of these results are doubtful; see the notes after them.", "values": {"infrared_active_lines": 15, "strongest_line_cm-1": 415, "its_intensity_km_per_mol": 322, "total_intensity_km_per_mol": 1761, "highest_polar_longitudinal_frequency_cm-1": 468, "lines": [{"frequency_cm-1": 5, "symmetry": "A2g", "relative_intensity": null, "raman_active": false, "kinetic_energy": "Ag 76%, F 24%"}, {"frequency_cm-1": 28, "symmetry": "Eu (⊥ c)", "relative_intensity": 0, "raman_active": false, "kinetic_energy": "Ag 72%, In 18%"}, {"frequency_cm-1": 52, "symmetry": "Eg", "relative_intensity": null, "raman_active": true, "kinetic_energy": "Ag 98%"}, {"frequency_cm-1": 55, "symmetry": "A2u (∥ c)", "relative_intensity": 3, "raman_active": false, "kinetic_energy": "Ag 87%"}, {"frequency_cm-1": 62, "symmetry": "Eu (⊥ c)", "relative_intensity": 0, "raman_active": false, "kinetic_energy": "Ag 83%"}, {"frequency_cm-1": 64, "symmetry": "A1u", "relative_intensity": null, "raman_active": false, "kinetic_energy": "Ag 51%, In 33%, F 16%"}, {"frequency_cm-1": 72, "symmetry": "A2g", "relative_intensity": null, "raman_active": false, "kinetic_energy": "Ag 88%"}, {"frequency_cm-1": 75, "symmetry": "A1g", "relative_intensity": null, "raman_active": true, "kinetic_energy": "Ag 80%, F 20%"}, {"frequency_cm-1": 82, "symmetry": "Eg", "relative_intensity": null, "raman_active": true, "kinetic_energy": "Ag 78%, F 22%"}, {"frequency_cm-1": 86, "symmetry": "Eg", "relative_intensity": null, "raman_active": true, "kinetic_energy": "Ag 85%, F 15%"}, {"frequency_cm-1": 105, "symmetry": "A2u (∥ c)", "relative_intensity": 19, "raman_active": false, "kinetic_energy": "F 42%, Ag 34%, In 24%"}, {"frequency_cm-1": 109, "symmetry": "Eu (⊥ c)", "relative_intensity": 7, "raman_active": false, "kinetic_energy": "In 51%, F 26%, Ag 23%", "motion": "shifts InF₆ groups"}, {"frequency_cm-1": 110, "symmetry": "Eg", "relative_intensity": null, "raman_active": true, "kinetic_energy": "F 91%", "motion": "turns InF₆ groups"}, {"frequency_cm-1": 126, "symmetry": "A1g", "relative_intensity": null, "raman_active": true, "kinetic_energy": "F 85%", "motion": "turns InF₆ groups"}, {"frequency_cm-1": 127, "symmetry": "Eu (⊥ c)", "relative_intensity": 14, "raman_active": false, "kinetic_energy": "Ag 40%, In 34%, F 26%"}, {"frequency_cm-1": 129, "symmetry": "A1u", "relative_intensity": null, "raman_active": false, "kinetic_energy": "F 53%, In 28%, Ag 19%"}, {"frequency_cm-1": 132, "symmetry": "A2u (∥ c)", "relative_intensity": 7, "raman_active": false, "kinetic_energy": "F 79%, Ag 16%", "motion": "bends InF₆ groups"}, {"frequency_cm-1": 159, "symmetry": "A2g", "relative_intensity": null, "raman_active": false, "kinetic_energy": "F 67%, Ag 33%"}, {"frequency_cm-1": 162, "symmetry": "Eg", "relative_intensity": null, "raman_active": true, "kinetic_energy": "F 78%, Ag 22%", "motion": "turns InF₆ groups"}, {"frequency_cm-1": 168, "symmetry": "A1u", "relative_intensity": null, "raman_active": false, "kinetic_energy": "F 68%, Ag 27%"}, {"frequency_cm-1": 185, "symmetry": "Eu (⊥ c)", "relative_intensity": 15, "raman_active": false, "kinetic_energy": "F 73%", "motion": "bends InF₆ groups"}, {"frequency_cm-1": 195, "symmetry": "Eu (⊥ c)", "relative_intensity": 59, "raman_active": false, "kinetic_energy": "F 92%", "motion": "bends InF₆ groups"}, {"frequency_cm-1": 210, "symmetry": "A2u (∥ c)", "relative_intensity": 75, "raman_active": false, "kinetic_energy": "F 66%, In 30%", "motion": "bends InF₆ groups"}, {"frequency_cm-1": 214, "symmetry": "Eg", "relative_intensity": null, "raman_active": true, "kinetic_energy": "F 94%", "motion": "bends InF₆ groups"}, {"frequency_cm-1": 216, "symmetry": "A2g", "relative_intensity": null, "raman_active": false, "kinetic_energy": "F 97%", "motion": "bends InF₆ groups"}, {"frequency_cm-1": 218, "symmetry": "Eu (⊥ c)", "relative_intensity": 98, "raman_active": false, "kinetic_energy": "F 85%", "motion": "bends InF₆ groups"}, {"frequency_cm-1": 235, "symmetry": "Eu (⊥ c)", "relative_intensity": 20, "raman_active": false, "kinetic_energy": "F 94%", "motion": "bends InF₆ groups"}, {"frequency_cm-1": 260, "symmetry": "A1g", "relative_intensity": null, "raman_active": true, "kinetic_energy": "F 95%", "motion": "bends InF₆ groups"}, {"frequency_cm-1": 261, "symmetry": "Eg", "relative_intensity": null, "raman_active": true, "kinetic_energy": "F 98%", "motion": "bends InF₆ groups"}, {"frequency_cm-1": 284, "symmetry": "A1u", "relative_intensity": null, "raman_active": false, "kinetic_energy": "F 81%, In 16%", "motion": "bends InF₆ groups"}, {"frequency_cm-1": 356, "symmetry": "Eg", "relative_intensity": null, "raman_active": true, "kinetic_energy": "F 100%", "motion": "stretches In–F antisymmetrically"}, {"frequency_cm-1": 390, "symmetry": "Eg", "relative_intensity": null, "raman_active": true, "kinetic_energy": "F 100%", "motion": "stretches In–F antisymmetrically"}, {"frequency_cm-1": 415, "symmetry": "Eu (⊥ c)", "relative_intensity": 100, "raman_active": false, "kinetic_energy": "F 81%, In 19%", "motion": "stretches In–F antisymmetrically"}, {"frequency_cm-1": 433, "symmetry": "A2u (∥ c)", "relative_intensity": 64, "raman_active": false, "kinetic_energy": "F 80%, In 20%", "motion": "stretches In–F antisymmetrically"}, {"frequency_cm-1": 433, "symmetry": "Eu (⊥ c)", "relative_intensity": 64, "raman_active": false, "kinetic_energy": "F 82%, In 18%", "motion": "stretches In–F antisymmetrically"}, {"frequency_cm-1": 451, "symmetry": "A1u", "relative_intensity": null, "raman_active": false, "kinetic_energy": "F 82%, In 18%", "motion": "stretches In–F antisymmetrically"}, {"frequency_cm-1": 474, "symmetry": "A2g", "relative_intensity": null, "raman_active": false, "kinetic_energy": "F 100%", "motion": "stretches In–F symmetrically"}, {"frequency_cm-1": 481, "symmetry": "A1g", "relative_intensity": null, "raman_active": true, "kinetic_energy": "F 100%", "motion": "stretches In–F symmetrically"}]}, "structure": {"cell": {"a": 9.885, "c": 11.157}, "sites": [["Ag", "18e", 0.2243, 0, 0.25], ["In", "6b", 0, 0, 0], ["F", "36f", -0.0033, 0.1652, 0.6138]], "relaxed_in": "r²SCAN", "starting_structure": "a calculated one from the Open Quantum Materials Database"}, "ground_state": {"method": "r²SCAN", "program": "dft", "energy_above_hull_meV_per_atom": 33, "magnetic_order": "none"}, "notes_on_the_results": {"notes": ["The second strongest line, at 218 cm⁻¹, is 98% as strong as the strongest, so a small error could make them change places.", "The Born charges, as means over directions and each element's atoms, are 1.34 for Ag, 3.15 for In and −1.19 for F.", "The lowest vibration at Γ, at 5 cm⁻¹, is too near zero to tell whether the crystal would distort.", "The remaining notes are on the crystal's structure and ground state.", "Another structure of this formula, one from the Materials Project in space group P2_1/c, lies 20 meV per atom below the crystal."]}, "run_times": {"this_property": ["r²SCAN DFPT Γ-point phonons, permittivity and Born charges with their ground state (20 atoms, 108 k-points, further k-points of its own for the field's response): 2.7 min on 16 vCPUs (AMD EPYC)."]}}